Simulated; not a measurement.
{"formula": "Ti2FePtSb2", "space_group": "I-42d", "property": "refractive index and optical absorption", "method": {"name": "r²SCAN by independent particles, moved to HSE06's gap, without excitons, local fields, phonons or spin–orbit coupling", "program": "dft", "known_error": "In our tests on 54 crystals with direct gaps over 1.2 eV, it missed the refractive index measured below the gap by 3% on average, while Abbe numbers were about a quarter too high, and absorption near the edge was often only half the measured."}, "notes": ["If p, d or f levels of Pt and Sb form a band edge, spin–orbit coupling mixes them, which can brighten a weak or forbidden transition, though not one that parity forbids.", "The onsets share the error of HSE06's gap. In our tests on eight compounds of Cr, Fe, Co or Ni without moments, HSE06's gap was always wider than the measured one, by 0.5 to 2.3 eV, about as much as it lay above plain r²SCAN's."], "caution": "Some of these results are doubtful; see the notes after them.", "structure": {"cell": {"a": 6.056, "c": 11.966}, "sites": [["Ti", "8d", 0.2374, 0.25, 0.125], ["Fe", "4a", 0, 0, 0], ["Pt", "4b", 0, 0, 0.5], ["Sb", "8d", 0.769, 0.25, 0.125]], "relaxed_in": "r²SCAN", "starting_structure": "a calculated one from the Open Quantum Materials Database"}, "values": {"refractive_index_at_long_wavelengths": 4.08, "electronic_permittivity": 16.7, "refractive_index_at_589_nm": 6.13, "refractive_index_at_589_nm_by_polarisation": {"across c": 6.25, "along c": 5.87}, "birefringence_at_long_wavelengths": 0.047, "birefringence_at_589_nm": 0.378, "abbe_number": null, "onset_of_direct_absorption_at_1_per_μm_eV": 2.0, "onset_above_band_gap_eV": 0.4, "onset_of_direct_absorption_at_10_per_μm_eV": 2.12, "direct_absorption_at_589_nm_per_μm": 7.9, "efficiency_of_an_ideal_solar_cell_0.5_μm_thick_by_direct_absorption_percent": 19.1}, "ground_state": {"method": "r²SCAN", "program": "dft", "energy_above_hull_meV_per_atom": 0, "magnetic_order": "none"}, "notes_on_the_results": {"notes": ["Every transition is moved up by 0.57 eV, which makes the least direct gap 1.62 eV, as in HSE06. The band gap in HSE06 is 1.60 eV, and without phonons nothing is absorbed between the two.", "The transition across r²SCAN's least direct gap, at Γ, is weak: its Kane energy 2|p|²/m is 0.07 eV, as a mean over polarisations (0.00 across c and 0.22 along c). The first transition at that point whose mean Kane energy is 1 eV or more lies 1.05 eV higher.", "Direct absorption that is under 1 per μm, but can still matter in a thick piece, begins at the least direct gap of 1.62 eV.", "Up to 9 eV, the mean ε₂, smoothed, has peaks of 31 at 2.6 eV, 21 at 4.2 eV and 9.3 at 7.3 eV.", "Light of 589 nm lies above the direct gap, so the index there is the real part of a complex one, which we haven't tested and which can change fast with the wavelength. The mean index rises by 0.2059 from 656 to 486 nm, for an Abbe number of 25.0, which doesn't count, since the crystal absorbs at or near those wavelengths.", "Sunlight (AM1.5G) offers 25.6 mA/cm² above the band gap of 1.60 eV, of which a film 500 nm thick on a mirror, with no reflection at its front, absorbs 16.1. With only the radiative loss of a perfect absorber with that gap, a film's efficiency would be 19.1%.", "Spin–orbit coupling, which is left out, narrows the least direct gap by 0.05 eV, and may move the onsets by as much.", "The remaining notes are on the crystal's structure and ground state.", "Without spin–orbit coupling, a narrow gap in r²SCAN of a compound of Sb, Te, Hg or Tl can be too wide as well as too narrow."]}, "run_times": {"this_property": ["HSE06 single point with band energies (12 atoms, 75 k-points, bands at 6 k-points): 73 s on 16 vCPUs (AMD EPYC).", "r²SCAN single point with independent-particle optics, 2 runs (12 atoms, 75 k-points): 25 s (1 k-point for the optics, 57 empty bands) and 5.2 min (84 empty bands) on 4 vCPUs (AMD EPYC).", "Together these used 42 vCPU-minutes."]}}